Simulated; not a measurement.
{"formula": "Na2InCrO4", "space_group": "P2/m", "property": "Bader charges", "method": {"name": "r²SCAN+U (U = 1 eV on Cr), with Bader's analysis of the density", "program": "our DFT code", "known_error": "In our tests on over 100 crystals, our DFT code's and VASP's mean charges of an element differed by 0.01 e in the median, and by about 0.3 e at most, in perchlorates, where our DFT code's match a calculation with all the electrons."}, "notes": ["A Bader charge is not an oxidation state: in a salt it's usually smaller, and in an alloy it also counts how the atoms share the space.", "Our own script averages the atoms' charges, and gives any maximum of the density on a bond between two like atoms of a non-metal or metalloid to those atoms.", "The remaining notes are on the crystal's structure and ground state.", "In our tests on oxides, the gap in r²SCAN with a U missed measured ones by 0.5 eV on average, and was about as often too wide as too narrow.", "r²SCAN+U can choose the wrong magnetic order, or give one to a crystal that really has none."], "structure": {"cell": {"a": 5.415, "b": 3.117, "c": 5.663, "beta": 108.69}, "sites": [["Na", "1a", 0, 0, 0], ["Na", "1e", 0.5, 0.5, 0], ["In", "1f", 0, 0.5, 0.5], ["Cr", "1g", 0.5, 0, 0.5], ["O", "2m", 0.2547, 0, 0.7097], ["O", "2n", 0.2831, 0.5, 0.2985]], "relaxed_in": "r²SCAN+U (U = 1 eV on Cr)", "starting_structure": "a calculated one from the Alexandria database"}, "values": {"mean_charges_e": {"Na": 0.86, "In": 1.88, "Cr": 1.83, "O": -1.36}, "mean_basin_volumes_Å3": {"Na": 7.8, "In": 11.5, "Cr": 8.2, "O": 13.8}}, "ground_state": {"method": "r²SCAN+U", "program": "our DFT code", "energy_above_hull_meV_per_atom": 42, "magnetic_order": "antiferromagnetic"}, "run_times": {"this_property": ["Our DFT code, r²SCAN+U single point with Bader charges (16 atoms, 192 k-points, spin-polarised): 17 s on 16 vCPUs (Intel Xeon)."]}}